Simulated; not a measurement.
{"material": "Ir(001) on Pb-ended PbTiO₃(100) (tetragonal perovskite structure)", "family": "metal films on oxides and halides", "design": {"metal": "Ir(001)", "substrate": "PbTiO3(100):Pb"}, "interface": "Ir(001) on Pb-ended PbTiO₃(100) (tetragonal perovskite structure)", "metal_structure": "fcc", "model": "A clean film on a clean face, at 0 K. It is strained to a common cell with at least six of its atoms to a layer, and never to a smaller one or a multiple of that, even where the two lattices match, so it usually meets the face at many different sites. The work of adhesion is the work to part them, or twice the metal's surface energy if that is less. The contact angle follows from it by the Young–Dupré equation.", "method": "r²SCAN+rVV10 with PAW at 450 eV, in the DFT code. The learned potential PET-MAD searched for the face's reconstruction and the film's placing, and DFT relaxed the lowest that it found, with the ceramic's lower half held and the film's outer layers rigid. There is no dipole correction. Each material's crystal and surface energy, and an insulator's band edges, were calculated once beforehand, and aren't among this design's timed runs.", "check_against_measurements": {"summary": "The work of adhesion was compared with published wetting, mostly read at second hand (Harding 1970, Ogino 1973, Li 1992, Gladkikh 2015, and others). Nearly all is of liquid drops, whose works were divided by 0.78, the median ratio of the liquids' measured tensions to the calculated surface energies. On 46 pairs, changes were 0.73 J/m² off, against 0.84 for predicting none, but changes of substrate alone were no better than predicting none, and Fe, Co and Ni on silica came out about 1 J/m² too low. So the least change is supported only for a change of metal. A single contact angle, fitted to all pairs, does better, at 0.60. Pairs that reacted in the laboratory were left out, though some are allowed here, such as Ti on MgO. The angle was not scored, and the height and the barrier are unchecked. Three pairs that were found later, on Y₂O₃ and BaTiO₃, were missed by 0.4 to 0.6 J/m², and leave those figures nearly as they are. Only 16 of the listed crystals were compared, so the rest are unchecked, as are films of Sb, Bi and compounds.", "properties": {"work of adhesion": {"bar": "missed, with an error in a change of 0.73 J/m² where at most 0.45 was allowed, and 73% of signs right where 80% were needed", "least_change_taken_as_resolved": "0.8 J/m²"}}, "failed": {"a work of adhesion's change between two substrates": "an error in a change of 0.68 J/m², against a bar of 0.45 and 0.60 for predicting no change"}}, "warnings": ["This face's ending names its highest atoms, or an ionic crystal's highest cation, which needn't make up its whole outer plane.", "There is no Hubbard U, and no spin unless the metal is a magnet, so electrons that pass to the oxide's cations are poorly described.", "There is no spin–orbit coupling, which weakens the bonds of metallic bismuth, and lowers the conduction edge of a compound of lead or bismuth."], "work_of_adhesion_J_per_m2": 1.23, "work_to_part_J_per_m2": 1.23, "work_to_part_before_sides_relax_J_per_m2": 1.9, "work_to_part_by_PET_MAD_J_per_m2": 0.65, "given_back_as_sides_relax_J_per_m2": {"film": 0.34, "ceramic": 0.33}, "contact_angle_degrees": 131, "metal_surface_energy_J_per_m2": 3.55, "ceramic_surface_energy_mean_of_both_faces_J_per_m2": 1.07, "first_layer_above_highest_ceramic_atom_angstrom": 2.39, "first_layer_to_nearest_ceramic_atom": {"Ir–Ti": {"least_angstrom": 3.99, "mean_angstrom": 4.74, "film_atoms": 9, "film_atoms_near_the_least": 2, "near_means_within_angstrom": 0.35}, "Ir–O": {"least_angstrom": 1.99, "mean_angstrom": 3.03, "film_atoms": 9, "film_atoms_near_the_least": 2, "near_means_within_angstrom": 0.35}, "Ir–Pb": {"least_angstrom": 2.84, "mean_angstrom": 3.13, "film_atoms": 9, "film_atoms_near_the_least": 6, "near_means_within_angstrom": 0.35}}, "in_the_top_angstrom_of_a_cell_of_the_bare_face": "1 Pb and 1 O", "area_angstrom2": 65.3, "film_principal_strains": [0.0364, -0.0473], "angle_as_laid_between_film_shortest_in_plane_bond_and_face_shortest_repeat_degrees": 0.0, "k_mesh": [3, 3, 1], "electron_barrier_with_HSE06_edges_eV": 1.63, "ceramic_HSE06_gap_on_its_mesh_eV": 2.93, "barrier_range_over_the_middle_atoms_eV": 0.21, "barrier_definition": "The bulk's HSE06 conduction edge, lined up on the electrostatic potential at the slab's middle atoms, less the slab's r²SCAN+rVV10 Fermi level. The range is the span of those atoms' line-ups. That span is between single sites of a thin, relaxed slab, and isn't the mean's error. In 173 test designs the innermost atoms alone moved the mean by at most about 0.25 eV.", "bulk_HSE06_and_r2SCAN_edges_seconds_on_16_CPUs": 9, "crystals": ["PbTiO₃ is indexed in P4mm, with a = 3.874 Å, c = 4.215 Å, as DFT relaxed it. It started from the Crystallography Open Database's entry 2107521, which PET-MAD relaxed first."], "structure_relaxed_by_PET_MAD": {"cell_angstrom": [[7.749, 0.0, 0.0], [0.0, 8.43, 0.0], [0.0, 0.0, 29.161]], "elements": ["Ti", "Ti", "Ti", "Ti", "O", "O", "O", "O", "O", "O", "O", "O", "Pb", "Pb", "Pb", "Pb", "O", "O", "O", "O", "Ti", "Ti", "Ti", "Ti", "O", "O", "O", "O", "O", "O", "O", "O", "Pb", "Pb", "Pb", "Pb", "O", "O", "O", "O", "Ti", "Ti", "Ti", "Ti", "O", "O", "O", "O", "O", "O", "O", "O", "Pb", "Pb", "Pb", "Pb", "O", "O", "O", "O", "Ir", "Ir", "Ir", "Ir", "Ir", "Ir", "Ir", "Ir", "Ir", "Ir", "Ir", "Ir", "Ir", "Ir", "Ir", "Ir", "Ir", "Ir", "Ir", "Ir", "Ir", "Ir", "Ir", "Ir", "Ir", "Ir", "Ir", "Ir", "Ir", "Ir", "Ir", "Ir", "Ir", "Ir", "Ir", "Ir"], "positions_angstrom": [[1.937, 1.942, 5.698], [1.937, 6.157, 5.698], [5.811, 1.942, 5.698], [5.811, 6.157, 5.698], [1.937, 3.693, 5.649], [1.937, 7.908, 5.649], [5.811, 3.693, 5.649], [5.811, 7.908, 5.649], [7.748, 1.622, 5.5], [7.748, 5.837, 5.5], [3.874, 1.622, 5.5], [3.874, 5.837, 5.5], [0.0, 8.373, 7.38], [0.0, 4.158, 7.38], [3.874, 8.373, 7.38], [3.874, 4.158, 7.38], [1.937, 1.634, 7.504], [1.937, 5.849, 7.504], [5.811, 1.634, 7.504], [5.811, 5.849, 7.504], [1.937, 1.966, 9.474], [1.937, 6.181, 9.474], [5.812, 1.966, 9.474], [5.812, 6.181, 9.474], [1.937, 3.73, 9.474], [1.937, 7.945, 9.474], [5.812, 3.73, 9.474], [5.812, 7.945, 9.474], [0.0, 1.606, 9.474], [0.0, 5.821, 9.474], [3.874, 1.606, 9.474], [3.874, 5.821, 9.474], [0.01, 0.027, 11.386], [-0.015, 4.251, 11.394], [3.864, 0.027, 11.388], [3.889, 4.251, 11.395], [1.937, 1.595, 11.406], [1.933, 5.897, 11.421], [5.806, 1.573, 11.374], [5.809, 5.82, 11.379], [1.937, 2.041, 13.388], [1.936, 6.131, 13.377], [5.814, 1.986, 13.336], [5.813, 6.158, 13.39], [1.931, 3.787, 13.272], [1.938, 7.892, 13.559], [5.813, 3.76, 13.281], [5.8, 7.957, 13.391], [0.025, 1.615, 13.326], [0.018, 5.824, 13.367], [3.844, 1.62, 13.343], [3.85, 5.818, 13.363], [7.65, 0.072, 15.254], [7.63, 4.19, 15.357], [4.018, 0.045, 15.24], [3.989, 4.194, 15.356], [1.903, 1.932, 15.372], [1.928, 5.552, 15.462], [5.816, 1.598, 15.166], [5.8, 5.779, 15.197], [4.473, 5.331, 17.986], [4.462, 2.587, 17.945], [4.523, 8.171, 18.038], [1.925, 5.811, 17.443], [1.936, 2.081, 17.346], [1.918, 8.174, 17.979], [7.122, 5.329, 17.985], [7.139, 2.584, 17.946], [7.066, 8.17, 18.039], [5.793, 6.737, 19.851], [5.793, 3.948, 19.841], [5.792, 1.2, 19.828], [3.191, 6.725, 19.822], [3.186, 3.956, 19.814], [3.191, 1.196, 19.818], [0.646, 6.726, 19.822], [0.647, 3.953, 19.821], [0.642, 1.189, 19.826], [4.501, 5.364, 21.744], [4.501, 2.554, 21.744], [4.501, 8.174, 21.744], [1.918, 5.364, 21.744], [1.918, 2.554, 21.744], [1.918, 8.174, 21.744], [7.084, 5.364, 21.744], [7.084, 2.554, 21.744], [7.084, 8.174, 21.744], [5.792, 6.769, 23.661], [5.792, 3.959, 23.661], [5.792, 1.149, 23.661], [3.21, 6.769, 23.661], [3.21, 3.959, 23.661], [3.21, 1.149, 23.661], [0.627, 6.769, 23.661], [0.627, 3.959, 23.661], [0.627, 1.149, 23.661]]}, "structure_relaxed_by_DFT": {"cell_angstrom": [[7.749, 0.0, 0.0], [0.0, 8.43, 0.0], [0.0, 0.0, 29.161]], "elements": ["Ti", "Ti", "Ti", "Ti", "O", "O", "O", "O", "O", "O", "O", "O", "Pb", "Pb", "Pb", "Pb", "O", "O", "O", "O", "Ti", "Ti", "Ti", "Ti", "O", "O", "O", "O", "O", "O", "O", "O", "Pb", "Pb", "Pb", "Pb", "O", "O", "O", "O", "Ti", "Ti", "Ti", "Ti", "O", "O", "O", "O", "O", "O", "O", "O", "Pb", "Pb", "Pb", "Pb", "O", "O", "O", "O", "Ir", "Ir", "Ir", "Ir", "Ir", "Ir", "Ir", "Ir", "Ir", "Ir", "Ir", "Ir", "Ir", "Ir", "Ir", "Ir", "Ir", "Ir", "Ir", "Ir", "Ir", "Ir", "Ir", "Ir", "Ir", "Ir", "Ir", "Ir", "Ir", "Ir", "Ir", "Ir", "Ir", "Ir", "Ir", "Ir"], "positions_angstrom": [[1.937, 1.942, 5.698], [1.937, 6.157, 5.698], [5.811, 1.942, 5.698], [5.811, 6.157, 5.698], [1.937, 3.693, 5.649], [1.937, 7.908, 5.649], [5.811, 3.693, 5.649], [5.811, 7.908, 5.649], [7.748, 1.622, 5.5], [7.748, 5.837, 5.5], [3.874, 1.622, 5.5], [3.874, 5.837, 5.5], [0.0, 8.373, 7.38], [0.0, 4.158, 7.38], [3.874, 8.373, 7.38], [3.874, 4.158, 7.38], [1.937, 1.634, 7.504], [1.937, 5.849, 7.504], [5.811, 1.634, 7.504], [5.811, 5.849, 7.504], [1.937, 1.966, 9.474], [1.937, 6.181, 9.474], [5.812, 1.966, 9.474], [5.812, 6.181, 9.474], [1.937, 3.73, 9.474], [1.937, 7.945, 9.474], [5.812, 3.73, 9.474], [5.812, 7.945, 9.474], [0.0, 1.606, 9.474], [0.0, 5.821, 9.474], [3.874, 1.606, 9.474], [3.874, 5.821, 9.474], [0.01, 0.008, 11.359], [-0.003, 4.254, 11.373], [3.865, 0.008, 11.359], [3.877, 4.254, 11.373], [1.94, 1.589, 11.401], [1.938, 5.898, 11.417], [5.808, 1.556, 11.364], [5.81, 5.847, 11.38], [1.936, 2.027, 13.352], [1.937, 6.144, 13.378], [5.813, 1.998, 13.293], [5.813, 6.146, 13.376], [1.936, 3.774, 13.235], [1.939, 7.912, 13.533], [5.812, 3.774, 13.228], [5.804, 7.958, 13.442], [0.021, 1.622, 13.296], [0.02, 5.845, 13.348], [3.851, 1.625, 13.312], [3.852, 5.84, 13.353], [7.626, 0.102, 15.198], [7.634, 4.167, 15.269], [4.023, 0.093, 15.191], [3.989, 4.173, 15.267], [1.915, 1.896, 15.352], [1.934, 5.532, 15.421], [5.82, 1.666, 15.128], [5.81, 5.699, 15.174], [4.452, 5.328, 17.925], [4.442, 2.563, 17.895], [4.522, 8.157, 17.961], [1.925, 5.829, 17.399], [1.933, 2.082, 17.337], [1.921, 8.174, 17.96], [7.143, 5.327, 17.923], [7.157, 2.561, 17.896], [7.07, 8.158, 17.962], [5.796, 6.718, 19.745], [5.796, 3.93, 19.732], [5.795, 1.192, 19.726], [3.197, 6.707, 19.757], [3.194, 3.941, 19.763], [3.198, 1.186, 19.757], [0.647, 6.706, 19.756], [0.648, 3.941, 19.765], [0.643, 1.181, 19.762], [4.504, 5.352, 21.681], [4.504, 2.543, 21.681], [4.504, 8.162, 21.681], [1.921, 5.352, 21.681], [1.921, 2.543, 21.681], [1.921, 8.162, 21.681], [7.087, 5.352, 21.681], [7.087, 2.543, 21.681], [7.087, 8.162, 21.681], [5.796, 6.758, 23.598], [5.796, 3.948, 23.598], [5.796, 1.138, 23.598], [3.213, 6.758, 23.598], [3.213, 3.948, 23.598], [3.213, 1.138, 23.598], [0.63, 6.758, 23.598], [0.63, 3.948, 23.598], [0.63, 1.138, 23.598]]}, "notes_on_the_results": {"warnings": ["The ceramic's top, from which the height is taken, is at its highest O, and 0.21 Å above the bare face's. Of the atoms in its outer 1 Å, 2 of 4 O have risen by 0.14 to 0.21 Å. The rest have kept their heights within 0.1 Å."]}, "run_times": ["search of a film's placings with PET-MAD (96 atoms): 112 s on 16 vCPUs (Intel Xeon).", "r²SCAN+rVV10 relaxation of a slab, 5 runs (36 to 96 atoms): 39 to 463 s each on 16 vCPUs (AMD EPYC, Intel Xeon).", "r²SCAN+rVV10 levels of a slab (96 atoms): 53 s on 16 vCPUs (AMD EPYC)."]}